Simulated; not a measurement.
{"formula": "LaCuGe", "space_group": "P6_3/mmc", "property": "electric field gradients and quadrupole couplings", "method": {"name": "r²SCAN", "program": "dft", "known_error": "In our tests on 74 crystals, 83 quadrupole couplings of various elements lay typically 10% from the measured ones, and within 25% four times in five, though small ones can be far off."}, "notes": ["The gradients are for atoms at rest. Vzz is the tensor's principal value of largest size. A coupling is the size of eQVzz/h, for the isotope's tabulated quadrupole moment Q (Stone, IAEA, INDC(NDS)-0833, 2021)."], "caution": "Some of these results are doubtful; see the notes after them.", "structure": {"cell": {"a": 4.309, "c": 8.22}, "sites": [["La", "2a", 0, 0, 0], ["Cu", "2c", "1/3", "2/3", 0.25], ["Ge", "2d", "1/3", "2/3", 0.75]], "relaxed_in": "r²SCAN", "starting_structure": "a guess, made by putting other elements into a known structure and scaling its cell"}, "values": {"sites": {"La": {"Vzz_1e21_V_per_m2": -2.54, "asymmetry": 0.0, "isotope": "139La", "quadrupole_coupling_size_MHz": 12.6, "highest_NQR_line_MHz": 2.71}, "Cu": {"Vzz_1e21_V_per_m2": 9.01, "asymmetry": 0.0, "Vzz_axis": "along c", "isotope": "63Cu", "quadrupole_coupling_size_MHz": 47.9, "highest_NQR_line_MHz": 24.0}, "Ge": {"Vzz_1e21_V_per_m2": -2.79, "asymmetry": 0.0, "isotope": "73Ge", "quadrupole_coupling_size_MHz": 13.2, "highest_NQR_line_MHz": 2.2}}}, "ground_state": {"method": "r²SCAN", "program": "dft", "energy_above_hull_meV_per_atom": 0, "magnetic_order": "none"}, "notes_on_the_results": {"notes": ["By Löwdin's projections, Cu's d orbitals hold 9.70 electrons, and dxy + dx²−y² − (dxz + dyz)/2 − dz² is −0.04, with z along the axis of Vzz. These counts move charge from anions to cations, so they compare only between sites with like neighbours, and to about 0.03 electron. A positive imbalance makes Vzz more positive, but uneven p orbitals, which aren't counted, often outweigh it.", "At La and Ge, a coarser mesh of k-points may change the gradient by up to a quarter, or by 0.04 × 10²¹ V/m² where it is small.", "The remaining notes are on the crystal's structure and ground state.", "The crystal's relaxation began in space group P6_3mc with 6 atoms in the primitive cell, and ended within 0.03 Å of the higher symmetry of space group P6_3/mmc.", "Learned potentials relaxed some other structures of this formula and put them higher, and DFT didn't calculate them, so one may still be lower."]}, "run_times": {"this_property": ["r²SCAN single point with electric field gradients, 2 runs (6 atoms): 20 s (1,800 k-points) and 75 s (3,610 k-points) on 4 vCPUs.", "r²SCAN single point (6 atoms, 864 k-points): 35 s on 4 vCPUs (Intel Xeon).", "Together these used 8.7 vCPU-minutes."]}}